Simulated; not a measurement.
{"formula": "SnGeTe2", "space_group": "R3m", "property": "point defect", "of": {"defect": "interstitial H"}, "method": {"name": "DD-RSH-CAM supercell at one k-point, with the atoms held where r²SCAN+rVV10 left them after a search in PBEsol, and corrected for its size", "program": "VASP 6.6.1, with our DFT code for the band gap and the permittivities, and pydefect 0.10.1 for the correction", "known_error": "Hydrogen's levels were 0.13 eV from measured ones on average in eight semiconductors."}, "notes": ["Charges from +1 to −1 were calculated, in a supercell of 48 atoms whose images lie 12.0 Å apart. There, at one mean-value k-point, away from Γ, VASP relaxed twelve defect structures with PBEsol, and then, with r²SCAN+rVV10, the best at each charge that the defect held. A relaxation stops, often at its first step in the second functional, once it is predicted to gain under 4 meV more in the first or 8 meV in the second, and that gain is counted. One that runs out of steps may have up to 50 meV left. The size correction (after Kumagai and Oba) uses a static permittivity of 23 to 30 by axis.", "Only its likeliest places were calculated, so a lower one may have been missed. Only the nearest neighbours are listed, so longer bonds may be left out.", "A shallow level's depth isn't the hybrid's own, since the model takes its mass and permittivity from the study in r²SCAN.", "The remaining notes are on the crystal's structure and ground state.", "With spin–orbit coupling a gap in r²SCAN+rVV10 is usually too narrow, so it needn't be nearer the real one than the gap without."], "caution": "Some of these results are doubtful; see the notes after them.", "values": {"host_band_gap_eV": 0.19, "stable_charges": [0, -1], "transition_levels": [{"charges": "0/-1", "above_valence_band_eV": 0.0, "below_conduction_band_eV": 0.19, "kind": "shallow acceptor"}]}, "structure": {"cell": {"a": 4.184, "c": 24.708}, "sites": [["Sn", "3a", 0, 0, 0], ["Ge", "3a", 0, 0, 0.1752], ["Te", "3a", 0, 0, 0.5974], ["Te", "3a", 0, 0, 0.7841]], "relaxed_in": "r²SCAN+rVV10", "starting_structure": "a calculated one from the Alexandria database"}, "ground_state": {"method": "r²SCAN+rVV10", "program": "our DFT code", "energy_above_hull_meV_per_atom": 63, "magnetic_order": "none"}, "notes_on_the_results": {"notes": ["VASP then ran DD-RSH-CAM on two of the defect's structures and on the perfect cell, with the atoms held. Those are the states that were stable in r²SCAN or might become so, and the hybrid hasn't tested any other charge. The valence-band top is the perfect cell's highest level, moved by r²SCAN's step from its k-point to the true top, and the gap of 0.2 eV is DD-RSH-CAM's by our DFT code. Spin–orbit coupling is left out, and may narrow that gap by up to a few tenths of an eV. DD-RSH-CAM's share of exact exchange falls from 100% at short range to 5% at long range, which is the inverse of the crystal's electronic permittivity, and is half way between at 0.4 Å.", "As the Fermi level rises through the gap, the defect's charge goes from 0 to −1. (0/−1) is shallow: no deeper state of its hole was found, and a hydrogen-like model with a calculated band mass of 0.4 free-electron masses binds it by under 0.01 eV. No positive state was found to be stable in the gap.", "Counting from the valence-band top, the study from r²SCAN+rVV10's energies, in HSE06's gap of 0.3 eV, has (0/−1) shallow, under 0.01 eV from the valence-band top by a hydrogen-like model.", "At a charge of −1, it has 3 Sn at 2.10 to 2.36 Å.", "In DD-RSH-CAM some of the charge is in a band at a charge of 0, so that state is left out.", "These further numbers aren't settled. A state at a charge of 0 isn't counted, since some of the charge is in a band. If it is counted, then by DD-RSH-CAM's own states, at 0 and −1, (0/−1) lies 0.13 eV inside the valence band. The energy of so spread a hole depends on the cell. At its one k-point, the perfect crystal's highest filled level lies 0.26 eV below the valence-band top, and the hole gains up to 0.09 eV by exchange with itself.", "The remaining notes are on the crystal's structure and ground state.", "Another structure of this formula, one from Alexandria in space group R-3m, lies 27 meV per atom below the crystal.", "In r²SCAN+rVV10, a gap as narrow as this crystal's is often half the real one, or less."]}, "run_times": {"this_property": ["Our DFT code, r²SCAN DFPT permittivity and Born charges with their ground state (4 atoms, 242 k-points, 1,024-point k-mesh for the density and further k-points of its own for the field's response): 1.8 min on 4 vCPUs (AMD EPYC).", "Our DFT code, RPA@r²SCAN dielectric matrix at one q-point with its ground state (4 atoms, 4 k-points, 1,121 empty bands, 150 eV screening cutoff): 8 s on 16 vCPUs (AMD EPYC).", "Our DFT code, DD-RSH-CAM single point (4 atoms, 196 k-points): 41 s on 16 vCPUs (AMD EPYC).", "Our DFT code, DD-RSH-CAM's screened stand-in single point with band energies (4 atoms, 196 k-points, bands at 7 k-points): 1.9 min on 16 vCPUs (AMD EPYC).", "Our DFT code, r²SCAN single point, 2 runs (4 atoms): 3 s (100 k-points) and 6 s (392 k-points) on 4 vCPUs (AMD EPYC).", "Our DFT code, r²SCAN single point with band energies, 6 runs (4 atoms): from 4 s (242 k-points, bands at 9 k-points) to 9 s (242 k-points, bands at 151 k-points) on 4 vCPUs (AMD EPYC), summing to 40 s.", "Our DFT code, HSE06 single point with band energies (4 atoms, 196 k-points, bands at 7 k-points): 1.7 min on 16 vCPUs (AMD EPYC).", "Our DFT code, r²SCAN DFPT Γ-point phonons, permittivity and Born charges with their ground state (4 atoms, 242 k-points, 1,024-point k-mesh for the density and further k-points of its own for the field's response): 35 s on 16 vCPUs (AMD EPYC).", "pydefect, finite-size charge corrections, 13 runs: 2 to 3 s each on 4 vCPUs, summing to 31 s.", "Its runs, timed or not, include those on the perfect crystal, and the semilocal search for the defect's structures."]}}